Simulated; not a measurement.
{"material": "amorphous SiO₂/largely crystalline HfO₂ with an oxide layer of 75% Na and 25% Dy", "family": "dipole layers between amorphous silica and largely crystalline hafnia", "design": {"dopant": "Na", "codopant": "Dy", "share": 25}, "added_cations_1e14_per_cm2": {"Dy": 1.81, "Na": 5.44}, "method": "Learned potentials made this structure. NEP89 quenched the two films, and PET-MAD relaxed them, and then, with every mass set to 25 u, melted the middle of the stack at 5000 K, held it at 3200 K for 4.5 ps, cooled it to 1400 K in 9 ps and then to 100 K, and relaxed it. r²SCAN in our DFT code at 500 eV (PAW, Γ point, dipole correction) then relaxed it for up to 12 steps, towards 0.12 eV/Å. Atoms tagged 0 stayed where the potentials put them, and those tagged 2 moved as one body. The undoped stacks' and crystalline oxides' values were calculated beforehand in our DFT code, with the same PAW files. A threshold shift is the vacuum step of a blank, which is the same stack with a layer of HfO₂, less this stack's. The learned potential is poor for open 4f shells, so it melted Y in place of Dy, and only the DFT relaxation tells the two apart. There Dy is trivalent, with its 4f electrons held in the core, so their levels are left out of the gap.", "check_against_measurements": "This method missed its check: for six elements, differences between mean shifts were 0.32 V off, where 0.25 was allowed and predicting no change gives 0.44. That supports a large change's direction, and not its size. The other quantities are unchecked. Measured with Dy alone, in other stacks: about −0.25 V from a 1 nm cap, of which an unknown share reached the interface (Van Elshocht et al., Journal of Vacuum Science and Technology B 27, 209, 2009). No measured shift was compared for Na.", "limits": "There is no silicon channel, gate metal or fixed charge, and the layer was put at the interface by hand. The potentials have no explicit long-range electrostatics. PET-MAD's energies favour large dipoles more than r²SCAN's do, so it probably exaggerates differences between layers. The slab's free faces can set its gap. The melt's height is fixed by an assumed volume for each oxide, which the added thickness mostly repeats.", "note": "This is one small glass. Its step scatters from glass to glass by 0.6 to 1.2 V, depending on the layer, so only the mean of many is a prediction. A state's shares are as our DFT code divides it among the atoms, and another division would give other shares.", "caution": "Some of these results are doubtful; see the notes after them.", "zero_of_the_shifts": "The blank only adds HfO₂ to HfO₂, which should shift nothing, yet its vacuum step lies 0.26 ± 0.05 V from that of the stack with no layer, for an unknown cause. So the zero of these shifts is unsure by about that much, and those from the blank were mostly more negative than the measured ones.", "threshold_shift_of_all_cells_V": {"mean": -1.34, "standard_error": 0.082, "cells": 127, "mean_from_the_stack_with_no_layer": -1.087}, "r2SCAN": {"vacuum_step_hafnia_less_silica_eV": 1.455, "slab_gap_eV": 2.271, "highest_filled_state_shares": {"Si": 0.01, "O": 0.94, "Hf": 0.05, "Na": 0.0, "Dy": 0.0}, "lowest_empty_state_shares": {"Si": 0.29, "O": 0.68, "Hf": 0.0, "Na": 0.03, "Dy": 0.0}, "threshold_shift_V": -2.964, "largest_force_left_eV_per_angstrom": 0.103, "dopants": {"Dy": {"effective_coordination_number": 4.62, "oxygen_bond_angstrom": 2.192, "share_of_its_oxygens_on_Si": 0.6, "share_of_its_oxygens_on_Hf": 0.4}, "Na": {"effective_coordination_number": 4.69, "oxygen_bond_angstrom": 2.385, "share_of_its_oxygens_on_Si": 0.66, "share_of_its_oxygens_on_Hf": 0.55}}, "Si_O_Si_bridges": 40, "oxygens_on_one_Si": 15, "O_O_bonds": 0}, "structure_from_the_learned_potentials": {"cell_angstrom": [10.5, 10.5, 28.0], "elements": "Si O O O O O O Si O Si O O Si O Si Si O O O O O O O Si O Si Si Si O Si O O Si O Si O O O Si Si O O O O O O Si Si O O O O O O Si Si O O O O O Si Si O O O O Si O Si O Si O Hf Hf O Hf Hf Hf O O Hf Hf O O Hf Hf O Hf O O O O O O O Hf O Hf Hf O O O Hf O O O O O O Hf O O Hf O O O Hf O O O Hf O O O Hf O Hf O O O O O O O Hf Hf O Hf Hf O O O O Na O Na Na Na Dy O O O Na Dy O O Na", "tags": "00010101010100010110011010101001110000010110100111100011001011001011111012222121222122121121212221111221221122111111122222211221112121211221211111111111111111", "positions_angstrom": [[4.192, 7.309, 6.151], [10.113, 2.678, 6.827], [5.676, 0.878, 5.029], [2.452, 10.086, 14.067], [7.445, 2.252, 6.535], [3.467, 8.515, 12.073], [2.158, 2.069, 6.306], [4.69, 7.719, 11.303], [2.629, 6.923, 5.924], [0.589, 3.702, 11.321], [1.363, 6.406, 8.252], [5.077, 10.032, 13.595], [7.486, 5.762, 8.486], [6.693, 7.176, 8.372], [5.198, 10.013, 5.848], [8.342, 0.275, 9.725], [8.448, 8.192, 6.285], [7.56, 5.35, 9.994], [7.796, 9.214, 13.119], [10.499, 6.681, 5.884], [5.989, 3.708, 5.161], [1.246, 2.264, 10.748], [1.14, 7.695, 10.592], [3.377, 1.341, 7.101], [3.252, 0.608, 11.86], [1.363, 6.176, 6.624], [4.456, 3.957, 14.242], [5.959, 2.256, 5.911], [5.466, 1.826, 12.238], [1.162, 3.162, 6.987], [6.44, 9.789, 6.869], [1.468, 4.986, 10.651], [1.363, 6.375, 9.866], [8.042, 1.322, 12.793], [8.837, 1.728, 7.132], [5.156, 6.067, 5.792], [8.263, 9.516, 8.688], [6.666, 4.734, 7.531], [5.213, 7.354, 8.989], [0.658, 6.933, 16.182], [4.788, 8.552, 5.245], [3.747, 2.71, 10.376], [4.386, 6.464, 10.147], [4.737, 2.256, 7.011], [6.94, 0.744, 10.41], [1.644, 3.34, 8.543], [6.424, 5.077, 5.937], [6.942, 1.754, 11.709], [3.473, 3.065, 13.098], [0.55, 3.612, 12.889], [9.667, 3.89, 10.566], [8.926, 6.031, 7.802], [8.643, 1.626, 8.739], [3.774, 10.405, 6.517], [3.93, 2.083, 11.918], [8.266, 4.456, 11.175], [4.245, 7.67, 7.749], [7.83, 5.786, 5.437], [5.329, 8.609, 10.066], [1.404, 4.589, 6.301], [7.729, 9.916, 19.117], [8.824, 10.343, 12.717], [8.938, 6.659, 6.292], [8.978, 0.225, 6.52], [10.146, 10.496, 13.626], [2.813, 1.052, 8.599], [0.846, 2.028, 15.842], [2.36, 2.307, 9.579], [9.272, 10.374, 11.028], [3.605, 9.931, 12.987], [5.671, 7.207, 12.442], [8.029, 9.513, 7.077], [3.406, 5.137, 14.484], [9.493, 1.473, 22.544], [4.245, 9.306, 21.443], [0.746, 7.867, 22.968], [5.994, 1.471, 22.545], [7.746, 3.284, 17.487], [9.493, 6.722, 22.543], [0.736, 9.467, 19.358], [2.495, 8.19, 21.151], [7.742, 9.309, 21.446], [2.494, 6.719, 22.54], [4.322, 6.781, 18.391], [0.74, 5.427, 22.91], [0.744, 4.056, 21.442], [9.502, 5.962, 18.821], [7.739, 5.429, 22.917], [2.424, 0.049, 18.841], [0.958, 1.408, 18.795], [7.745, 2.621, 22.97], [9.134, 1.954, 18.09], [5.994, 2.942, 21.155], [9.931, 10.08, 16.828], [7.745, 7.871, 22.971], [4.243, 7.868, 22.969], [7.742, 4.059, 21.444], [9.882, 7.095, 17.145], [6.172, 8.272, 14.042], [5.832, 0.148, 18.698], [6.226, 1.923, 17.803], [2.494, 2.939, 21.15], [4.242, 2.618, 22.969], [3.906, 8.235, 17.006], [7.739, 0.18, 22.919], [9.482, 0.22, 20.959], [2.4, 3.996, 17.297], [5.557, 9.536, 17.089], [0.746, 2.618, 22.968], [2.489, 0.215, 20.958], [9.656, 0.118, 18.721], [7.658, 6.889, 18.737], [4.172, 9.473, 19.308], [2.364, 5.633, 18.779], [9.551, 4.436, 17.491], [4.477, 7.898, 15.196], [0.816, 8.207, 15.177], [0.744, 9.306, 21.442], [9.492, 8.194, 21.155], [5.989, 0.219, 20.959], [0.74, 0.177, 22.912], [4.244, 4.057, 21.442], [2.49, 5.465, 20.957], [7.654, 4.331, 19.336], [5.997, 4.549, 17.268], [5.994, 6.719, 22.544], [5.988, 5.468, 20.957], [6.061, 5.76, 18.896], [8.04, 3.333, 15.569], [2.489, 9.787, 16.918], [4.244, 0.176, 22.914], [2.138, 6.885, 16.993], [5.995, 8.192, 21.155], [4.239, 4.317, 19.298], [9.481, 5.469, 20.958], [4.379, 3.195, 17.569], [0.498, 2.986, 17.707], [9.493, 2.944, 21.155], [2.494, 1.47, 22.542], [0.844, 10.179, 15.418], [4.243, 5.426, 22.913], [3.873, 1.422, 18.356], [0.807, 6.678, 19.284], [0.868, 4.167, 19.346], [8.023, 8.359, 16.987], [5.897, 4.33, 13.759], [9.483, 2.212, 14.352], [4.608, 0.629, 15.563], [1.057, 9.728, 11.532], [7.695, 5.166, 14.532], [0.534, 5.591, 15.277], [7.23, 3.201, 11.083], [8.46, 5.182, 12.533], [2.62, 7.149, 14.027], [1.676, 3.887, 14.774], [4.316, 2.917, 15.527], [7.266, 7.172, 15.179], [5.868, 2.98, 9.176]]}, "structure_after_r2SCAN": {"cell_angstrom": [10.5, 10.5, 28.0], "elements": "Si O O O O O O Si O Si O O Si O Si Si O O O O O O O Si O Si Si Si O Si O O Si O Si O O O Si Si O O O O O O Si Si O O O O O O Si Si O O O O O Si Si O O O O Si O Si O Si O Hf Hf O Hf Hf Hf O O Hf Hf O O Hf Hf O Hf O O O O O O O Hf O Hf Hf O O O Hf O O O O O O Hf O O Hf O O O Hf O O O Hf O O O Hf O Hf O O O O O O O Hf Hf O Hf Hf O O O O Na O Na Na Na Dy O O O Na Dy O O Na", "tags": "00010101010100010110011010101001110000010110100111100011001011001011111012222121222122121121212221111221221122111111122222211221112121211221211111111111111111", "positions_angstrom": [[4.192, 7.309, 6.151], [10.113, 2.678, 6.827], [5.676, 0.878, 5.029], [2.262, 10.024, 13.806], [7.445, 2.252, 6.535], [3.387, 8.451, 11.927], [2.158, 2.069, 6.306], [4.688, 7.685, 11.281], [2.629, 6.923, 5.924], [0.533, 3.66, 11.29], [1.363, 6.406, 8.252], [4.926, 10.013, 13.494], [7.486, 5.762, 8.486], [6.693, 7.176, 8.372], [5.198, 10.013, 5.848], [8.293, 0.281, 9.716], [8.448, 8.192, 6.285], [7.546, 5.35, 9.985], [7.654, 9.206, 13.12], [10.499, 6.681, 5.884], [5.989, 3.708, 5.161], [1.2, 2.236, 10.71], [0.899, 7.646, 10.583], [3.377, 1.341, 7.101], [3.218, 0.566, 11.679], [1.363, 6.176, 6.624], [4.372, 3.918, 14.07], [5.959, 2.256, 5.911], [5.396, 1.802, 12.179], [1.162, 3.162, 6.987], [6.44, 9.789, 6.869], [1.412, 4.957, 10.634], [1.224, 6.345, 9.866], [7.952, 1.306, 12.737], [8.837, 1.728, 7.132], [5.156, 6.067, 5.792], [8.263, 9.516, 8.688], [6.666, 4.734, 7.531], [5.213, 7.354, 8.989], [0.538, 6.883, 15.974], [4.788, 8.552, 5.245], [3.718, 2.735, 10.311], [4.438, 6.422, 10.121], [4.737, 2.256, 7.011], [6.868, 0.758, 10.337], [1.644, 3.34, 8.543], [6.424, 5.077, 5.937], [6.868, 1.747, 11.654], [3.356, 3.042, 12.946], [0.467, 3.539, 12.844], [9.621, 3.861, 10.513], [8.926, 6.031, 7.802], [8.643, 1.626, 8.739], [3.774, 10.405, 6.517], [3.873, 2.038, 11.825], [8.235, 4.429, 11.157], [4.245, 7.67, 7.749], [7.83, 5.786, 5.437], [5.33, 8.601, 10.056], [1.404, 4.589, 6.301], [7.588, 9.799, 18.87], [8.688, 10.313, 12.69], [8.938, 6.659, 6.292], [8.978, 0.225, 6.52], [10.03, 10.466, 13.544], [2.813, 1.052, 8.599], [0.774, 1.902, 15.677], [2.33, 2.289, 9.571], [9.171, 10.334, 11.02], [3.492, 9.88, 12.823], [5.636, 7.206, 12.447], [8.029, 9.513, 7.077], [3.354, 5.118, 14.313], [9.358, 1.33, 22.301], [4.11, 9.164, 21.2], [0.611, 7.724, 22.724], [5.859, 1.328, 22.301], [7.614, 3.143, 17.252], [9.358, 6.58, 22.3], [0.612, 9.346, 19.104], [2.36, 8.047, 20.907], [7.608, 9.166, 21.203], [2.359, 6.576, 22.297], [4.203, 6.652, 18.187], [0.606, 5.284, 22.666], [0.609, 3.913, 21.198], [9.379, 5.815, 18.597], [7.604, 5.286, 22.673], [2.278, -0.032, 18.634], [0.806, 1.305, 18.624], [7.61, 2.478, 22.727], [9.002, 1.838, 17.878], [5.859, 2.799, 20.912], [9.777, 9.978, 16.633], [7.61, 7.728, 22.728], [4.108, 7.725, 22.726], [7.607, 3.916, 21.201], [9.748, 6.964, 16.922], [6.019, 8.277, 14.088], [5.705, 0.021, 18.45], [6.09, 1.804, 17.574], [2.359, 2.796, 20.906], [4.107, 2.475, 22.726], [3.756, 8.148, 16.872], [7.604, 0.037, 22.676], [9.347, 0.077, 20.716], [2.266, 3.908, 17.071], [5.463, 9.437, 16.81], [0.611, 2.475, 22.725], [2.354, 0.072, 20.715], [9.518, 0.009, 18.527], [7.535, 6.761, 18.528], [4.03, 9.334, 19.017], [2.232, 5.532, 18.562], [9.419, 4.318, 17.222], [4.255, 7.841, 15.034], [0.674, 8.162, 14.98], [0.609, 9.163, 21.199], [9.358, 8.051, 20.912], [5.854, 0.076, 20.716], [0.606, 0.034, 22.668], [4.109, 3.914, 21.198], [2.356, 5.322, 20.714], [7.528, 4.194, 19.086], [5.888, 4.435, 17.017], [5.859, 6.577, 22.3], [5.853, 5.325, 20.714], [5.95, 5.631, 18.67], [7.924, 3.203, 15.343], [2.362, 9.726, 16.696], [4.109, 0.034, 22.671], [2.006, 6.842, 16.81], [5.86, 8.05, 20.912], [4.119, 4.186, 19.059], [9.346, 5.326, 20.715], [4.265, 3.086, 17.365], [0.346, 2.866, 17.517], [9.358, 2.801, 20.912], [2.359, 1.327, 22.298], [0.722, 10.134, 15.294], [4.108, 5.283, 22.67], [3.743, 1.302, 18.104], [0.673, 6.552, 19.061], [0.715, 4.063, 19.104], [7.94, 8.285, 16.855], [5.817, 4.248, 13.564], [9.476, 2.218, 14.169], [4.297, 0.536, 15.449], [0.869, 9.581, 11.714], [7.556, 5.11, 14.461], [0.494, 5.557, 15.047], [7.181, 3.195, 11.04], [8.439, 5.154, 12.51], [2.443, 7.076, 13.863], [1.65, 3.838, 14.711], [4.173, 2.85, 15.318], [7.069, 7.091, 15.153], [5.761, 3.126, 9.226]]}, "notes_on_the_results": {"known_limit": "Where our DFT code holds a lanthanide's 4f shell in the core, it uses pslibrary's PAW files with an added f projector. That projector was set by agreement with VASP, so a repeat in VASP isn't wholly independent. "}, "run_times": ["melt and quench of 2 cells with the learned potential PET-MAD, 64 runs (158 atoms): 2,603 to 5,170 s each on 4 vCPUs (AMD EPYC, Intel Xeon).", "r²SCAN relaxation in our DFT code, 127 runs (158 atoms): 119 to 779 s each on 16 vCPUs (AMD EPYC, Intel Xeon).", "HSE06 single point in our DFT code, 4 runs (158 atoms): 431 to 1,361 s each on 16 vCPUs (AMD EPYC, Intel Xeon)."]}